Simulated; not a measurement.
{"formula": "V2O3", "space_group": "R-3c", "property": "the elastic constants, and the bulk, shear and Young's moduli", "method": {"name": "small strains, starting from the crystal as relaxed in vdW-DF-cx", "program": "VASP 6.6.1", "run_in": "vdW-DF-cx", "as_run": ["VASP strained the relaxed crystal, in vdW-DF-cx."], "in_general": "The cell is strained slightly along each independent direction, its atoms are relaxed, and the elastic constants are read from the stresses, in the ground state's own method and magnetic order. The moduli are Hill's means for a dense polycrystal at 0 K. They say how a perfect crystal gives at first, and nothing of when it yields or breaks. Our DFT code, VASP or ABINIT gives the forces and stresses, and our own scripts fit the constants to them. Outside our DFT code they also relax the atoms, and they correct VASP's stress for its cutoff.", "caveats": ["The ground state's runs didn't search the filling of the open d or f shell, so a state of lower energy, perhaps with a gap, may have been missed."]}, "notes": ["VASP strained the relaxed crystal, in vdW-DF-cx."], "values": {"bulk_modulus_in_GPa": 249, "shear_modulus_in_GPa": 119, "Young's_modulus_in_GPa": 307}, "structure": {"cell": {"a": 4.793, "c": 14.242}, "sites": [["V", "12c", 0, 0, 0.1601], ["O", "18e", 0.3258, 0, 0.25]], "relaxed_in": "vdW-DF-cx", "starting_structure": "a measured one from the Crystallography Open Database"}, "notes_on_the_results": {"notes": ["Elastic constants in GPa (atoms relaxed under strains of about 2%, x along a and y in the plane of a and b): C₁₁ = 359, C₁₂ = 158, C₁₃ = 201, C₃₃ = 421, C₄₄ = 162, C₁₄ = −17.0.", "A polycrystal, by Hill's mean: bulk modulus 249 GPa, shear modulus 119 GPa, Young's modulus 307 GPa, Poisson's ratio 0.29."]}, "run_times": {"this_calculation": ["The learned potential PET-OMat, finite-difference Hessian to precondition DFT's relaxation, 5 runs (10 atoms): 10 to 11 s each on 4 vCPUs (AMD EPYC), summing to 51 s.", "VASP, vdW-DF-cx relaxation in a fixed cell for the elastic constants, 5 runs (10 atoms, 12×12×12 k-mesh, spin-polarised): from 7.3 min (2 steps) to 65 min (4 steps) on 16 vCPUs, summing to 4.1 h.", "Together these used 65 vCPU-hours."]}}